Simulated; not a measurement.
{"formula": "MgF2", "space_group": "P4_2/mnm", "property": "a dopant's or impurity's charge states, levels and formation energy", "of": {"defect": "Li on Mg's site"}, "series": ["Guests on Mg's site in MgF2 (P4_2/mnm)", "Li on Mg's site in different crystals"], "results": {"r²SCAN": {"method": {"name": "r²SCAN supercell at one k-point, searched from several starting structures in PBEsol, corrected for its size, and set against HSE06's band edges, with the energies of the states that are stable or nearly so from a larger supercell of 192 atoms", "program": "VASP 6.6.1 for the supercells and the alignment of the band edges, and our DFT code for the host's permittivities, gap in HSE06 and competing phases, with our own scripts for the search, the relaxations and the size correction", "known_error": "As it's run here, 23 levels of single acceptors were 0.20 eV from measured ones on average, or 48% of their mean depth, and mostly too deep. It gave no value for 1 more, which may be the harder ones. The tests of the method as it's run here weren't blind: the calculation, and our rules for which values count, were refined after results on those cases had been seen, though nothing was fitted to them. With earlier builds and no larger supercell, a blind test missed our pass mark on 15 acceptors, whose depths were 0.20 eV from measured ones on average (75% of the mean depth), and mostly too large. Localised holes have come out as much as 0.8 eV too deep, which for Zn in Ga₂O₃ was 108% of the measured depth. Formation energies were checked only for 8 interstitial 3d metals in Si, and were 0.43 eV (16%) from measured ones on average, and mostly too low.", "formation_energies": "They are VASP's, all lowered by 0.05 eV, which is our DFT code's difference from it on single points at a charge of −1, each with its own elements. That is because VASP's PAW files here are lighter."}, "values": {"host_band_gap_in_HSE06_eV": 9.47, "stable_charges": [0, -1], "further_charges_may_be_stable": true, "transition_levels": [{"charges": "0/-1", "rests_on": "the carrier's orbital in the distorted cell without it, which avoids self-interaction", "above_valence_band_eV": 2.89, "below_conduction_band_eV": 6.58, "kind": "hole localised at the defect"}], "formation_energy_with_fermi_level_at_valence_band_top_eV": {"0": 0.91, "-1": 3.8}, "formation_energy_with_fermi_level_in_mid_gap_eV": -0.94, "growth_for_these_energies": {"favours_the_defect": "most", "chemical_potentials_from_elements_at_0_K_eV": {"Li": -5.26, "Mg": -9.34}, "in_equilibrium_with": ["F₂ gas at 1000 K and 1 bar", "solid LiF from the Materials Project"]}, "unpaired_electrons": {"0": 1, "-1": 0}, "capture_of_a_carrier": {"charge_before": 0, "captures": "electron", "zero_phonon_line_eV": 6.58, "relaxation_energy_eV": 2.09, "mean_phonon_energy_meV": 52, "huang_rhys_factor": 40.2, "classical_barrier_to_nonradiative_capture_eV": 2.42, "emission_peak_if_radiative_eV": 4.49, "emission_width_at_300_K_eV": 0.89}}, "bader_charges": {"method": "Bader's partition of r²SCAN's density in our DFT code, on VASP's structures and spins, in units of e. They are usually much smaller than formal charges.", "by_the_cell's_charge": {"−1": {"guest": 0.92, "atom_that_it_replaces": 1.8, "nearest_neighbours": [{"element": "F", "count": 6, "mean_charge": -0.9, "in_the_perfect_crystal": -0.9}]}}}, "second_code": {"method": "Our DFT code repeated the stable states in r²SCAN as single points on VASP's structures and spins, with its own PAW files and its own energies of the elements. It then searched each for a lower electronic state, with the spin free and the atoms held. The structures, the band edges, any change in a larger supercell and any hydrogen-like estimate are taken from the first calculation, so those aren't checked. For a localised carrier only the closed shell at its structure was repeated, since its energy is taken from that.", "levels_above_valence_band": {"(0/−1)": {"VASP_eV": 2.89, "dft_eV": 2.88, "difference_as_percent_of_the_gap": -0.1}}, "formation_energy_from_the_elements_in_mid_gap": {"VASP_eV": 3.2, "dft_eV": 3.15, "difference_as_percent": -1.6}, "search_by_charge": {"−1": "It found no state more than 0.05 eV lower."}}}, "HSE06": {"method": {"name": "HSE06 supercell at one k-point, with the atoms relaxed from where r²SCAN left them after a search in PBEsol, and also from where the other hybrid did, and from its own state with a further hole, and corrected for its size, with r²SCAN's changes of energy in a larger supercell of 192 atoms", "program": "Our DFT code, after the semilocal runs in VASP 6.6.1, with our own scripts for the search, the relaxations and the size correction", "known_error": "As it's run here, 22 levels of single acceptors were 0.12 eV from measured ones on average, or 29% of their mean depth. It gave no value for 2 more, which may be the harder ones. The tests of the method as it's run here weren't blind: the calculation, and our rules for which values count, were refined after results on those cases had been seen, though nothing was fitted to them. It usually binds a localised hole less deeply than the study in r²SCAN does."}, "values": {"host_band_gap_eV": 9.47, "stable_charges": [0, -1], "further_charges_may_be_stable": true, "transition_levels": [{"charges": "0/-1", "above_valence_band_eV": 0.92, "below_conduction_band_eV": 8.55}], "capture_of_a_carrier": {"charge_before": 0, "captures": "electron", "zero_phonon_line_eV": 8.55, "relaxation_energy_eV": 1.73, "mean_phonon_energy_meV": 54, "huang_rhys_factor": 32.1, "classical_barrier_to_nonradiative_capture_eV": 6.74, "emission_peak_if_radiative_eV": 6.82, "emission_width_at_300_K_eV": 0.81}}}, "DD-RSH-CAM": {"method": {"name": "DD-RSH-CAM supercell at one k-point, with the atoms relaxed from where r²SCAN left them after a search in PBEsol, and also from where the other hybrid did, and corrected for its size, with r²SCAN's changes of energy in a larger supercell of 192 atoms", "program": "Our DFT code, after the semilocal runs in VASP 6.6.1, with our own scripts for the search, the relaxations and the size correction", "known_error": "As it's run here, 20 levels of single acceptors were 0.53 eV from measured ones on average, or 122% of their mean depth, and mostly too deep. We count that as a miss. It gave no value for 4 more, which may be the harder ones. The tests of the method as it's run here weren't blind: the calculation, and our rules for which values count, were refined after results on those cases had been seen, though nothing was fitted to them. Localised holes have come out over 1 eV too deep, which for Li in MgO is over 150% of the measured depth."}, "values": {"host_band_gap_eV": 14.21, "stable_charges": [1, 0, -1], "further_charges_may_be_stable": true, "transition_levels": [{"charges": "+1/0", "above_valence_band_eV": 3.32, "below_conduction_band_eV": 10.89}, {"charges": "0/-1", "above_valence_band_eV": 4.48, "below_conduction_band_eV": 9.73}], "capture_of_a_carrier": {"charge_before": 0, "captures": "electron", "zero_phonon_line_eV": 9.73, "relaxation_energy_eV": 2.58, "mean_phonon_energy_meV": 50, "huang_rhys_factor": 52.0, "classical_barrier_to_nonradiative_capture_eV": 4.95, "emission_peak_if_radiative_eV": 7.15, "emission_width_at_300_K_eV": 0.98}}}}, "agreement": "The functionals r²SCAN, HSE06 and DD-RSH-CAM agree that this defect can turn negative (an acceptor level), but not on whether it can also turn positive (a donor level): in r²SCAN and HSE06 it is stable at a charge of 0 and −1; in DD-RSH-CAM at +1, 0 and −1. A level counts here however deep it is, and needn't dope the crystal. Further charges may be stable in each. The one level that can be compared is (0/−1): r²SCAN, HSE06 and DD-RSH-CAM put it 31%, 10% and 32% of the way up their gaps, and differ by 22% of the gap. These results aren't independent: the hybrids start from r²SCAN's structures and spins, from each other's, or from their own with a further hole, and try no other charge, and r²SCAN takes HSE06's band edges. At a charge of +1 their spins differ, with a net moment of 0 μB in HSE06 and 2 μB in DD-RSH-CAM.", "formation_energy_from_the_elements_in_mid_gap": {"about": "The guest comes from its element at 0 K, and any atom that it replaces returns to its own, so no compound limits their chemical potentials. The Fermi level is in the middle of HSE06's gap, and each method has its own lowest charge there. The elements have r²SCAN's structures and magnetic orders in each method, but for weak moments and moves worth under 0.05 eV, and any change that r²SCAN found in a larger supercell is added in each, unless the notes on HSE06 say otherwise. Unless it's noted otherwise, the r²SCAN and rev-vdW-DF2 values are VASP's, shifted by our DFT code's difference from it on single points in r²SCAN. The HSE06 value comes from the same code and supercells as its levels, with no dispersion forces. The rev-vdW-DF2 value comes from single points in VASP on r²SCAN's structures and spins, at each charge within 0.5 eV of the lowest in r²SCAN. HSE06's and rev-vdW-DF2's formation energies haven't been checked against measurements.", "r²SCAN": {"program": "VASP, shifted towards our DFT code", "charge": -1, "energy_eV": 3.15}, "HSE06": {"program": "our DFT code", "charge": -1, "energy_eV": 3.01, "by_charge_with_fermi_level_at_valence_band_top_eV": {"0": 6.83, "−1": 7.75}}, "rev-vdW-DF2": {"program": "VASP, shifted towards our DFT code", "charge": -1, "energy_eV": 2.98}, "agreement": {"on_the_sign": "they agree", "spread_eV": 0.17, "spread_as_percent_of_the_mean_size": 6}}, "explaining_quantities": {"about": "These are for the first supercell, and the charges that came out stable, except those whose energy is only an estimate. Each functional relaxes from the last one's structure, and stops once it's predicted to gain under 8 meV more (16 in r²SCAN, after its first step), so distances may be a few hundredths of an Å off its own minimum, or still the last one's. One k-point can split bonds that should be equal, by as much as 6% for a soft centre in a narrow gap, and so a splitting of that size doesn't show a real distortion. A guest's move off its site may be false too. Orbitals are Kohn–Sham ones at the supercell's one k-point, which misses the band edges, and count from that functional's own valence-band top with no correction for the cell's charge, so they aren't transition levels. The nearest atoms needn't all be bonded.", "host_band_edges_on_r²SCAN's_structure_with_the_mean_potentials_aligned": {"r²SCAN": {"valence_band_top_eV": 0.0, "conduction_band_bottom_eV": 8.05}, "HSE06": {"valence_band_top_eV": -1.13, "conduction_band_bottom_eV": 8.34}}, "host_static_permittivity_in_r²SCAN_principal_values": [4.6, 5.4, 5.4], "r²SCAN": {"moments_and_shares": "within VASP's atomic spheres", "nearest_atoms_of_the_replaced_atom_Å": {"F": [1.98, 1.98, 1.99, 1.99, 1.99, 1.99]}, "by_charge": {"0": {"nearest_atoms_Å": {"F": [1.8, 2.03, 2.03, 2.03, 2.04, 2.17]}, "guest_off_its_site_Å": 0.29, "largest_move_of_a_host_atom_Å": 0.19, "percent_of_the_trapped_carrier_on_the_guest": 0}, "-1": {"no_atom_moved_in_this_functional": true, "nearest_atoms_Å": {"F": [1.99, 2.02, 2.05, 2.05, 2.05, 2.06]}, "guest_off_its_site_Å": 0.01, "largest_move_of_a_host_atom_Å": 0.07, "the_cell's_moment_μB": 0, "highest_filled_orbital": {"eV": 0.43, "percent_on_the_guest": 0}, "lowest_empty_orbital": {"eV": 8.79, "percent_on_the_guest": 1}}}}, "HSE06": {"moments_and_shares": "Hirshfeld's and Voronoi's, in our DFT code", "nearest_atoms_of_the_replaced_atom_Å": {"F": [1.98, 1.98, 1.99, 1.99, 1.99, 1.99]}, "by_charge": {"0": {"nearest_atoms_Å": {"F": [1.8, 2.02, 2.02, 2.03, 2.03, 2.1]}, "guest_off_its_site_Å": 0.27, "largest_move_of_a_host_atom_Å": 0.15, "the_cell's_moment_μB": 1, "moment_on_the_guest_μB": 0.0, "highest_filled_orbital": {"eV": 0.09, "percent_on_the_guest": 0}, "lowest_empty_orbital": {"eV": 1.05, "percent_on_the_guest": 0}}, "-1": {"no_atom_moved_in_this_functional": true, "nearest_atoms_Å": {"F": [1.99, 2.02, 2.05, 2.05, 2.05, 2.06]}, "guest_off_its_site_Å": 0.01, "largest_move_of_a_host_atom_Å": 0.07, "the_cell's_moment_μB": 0, "highest_filled_orbital": {"eV": 0.41, "percent_on_the_guest": 0}, "lowest_empty_orbital": {"eV": 10.21, "percent_on_the_guest": 0}}}}, "DD-RSH-CAM": {"moments_and_shares": "Hirshfeld's and Voronoi's, in our DFT code", "nearest_atoms_of_the_replaced_atom_Å": {"F": [1.99, 1.99, 1.99, 1.99, 1.99, 1.99]}, "by_charge": {"+1": {"nearest_atoms_Å": {"F": [1.95, 1.95, 1.97, 1.97, 1.98, 1.98]}, "guest_off_its_site_Å": 0.0, "largest_move_of_a_host_atom_Å": 0.28, "the_cell's_moment_μB": 2, "moment_on_the_guest_μB": 0.01, "highest_filled_orbital": {"eV": 0.0, "percent_on_the_guest": 0}, "lowest_empty_orbital": {"eV": 7.47, "percent_on_the_guest": 1}}, "0": {"nearest_atoms_Å": {"F": [1.77, 2.06, 2.06, 2.07, 2.07, 2.2]}, "guest_off_its_site_Å": 0.38, "largest_move_of_a_host_atom_Å": 0.24, "the_cell's_moment_μB": 1, "moment_on_the_guest_μB": 0.0, "highest_filled_orbital": {"eV": 0.14, "percent_on_the_guest": 0}, "lowest_empty_orbital": {"eV": 8.08, "percent_on_the_guest": 0}}, "-1": {"nearest_atoms_Å": {"F": [2.03, 2.06, 2.07, 2.07, 2.08, 2.08]}, "guest_off_its_site_Å": 0.01, "largest_move_of_a_host_atom_Å": 0.09, "the_cell's_moment_μB": 0, "highest_filled_orbital": {"eV": 0.34, "percent_on_the_guest": 0}, "lowest_empty_orbital": {"eV": 14.97, "percent_on_the_guest": 0}}}}}, "structure": {"host": {"relaxed_in": "r²SCAN", "relaxed_by": "our DFT code", "cell": {"a": 4.619, "c": 3.045}, "sites": [["Mg", "2a", 0, 0, 0], ["F", "4f", 0.303, 0.303, 0]], "starting_structure": "a measured one from the Crystallography Open Database"}, "defect_in_r²SCAN": {"supercell_vectors_Å": [[9.239, 0.0, -3.045], [0.0, 4.619, -9.134], [4.619, 9.239, 0.0]], "the_16_nearest_atoms_from_the_guest_by_charge_Å": {"0": [["F", -1.25, -1.3, 0.01], ["F", -0.7, 1.15, -1.52], ["F", -0.7, 1.15, 1.52], ["F", 1.16, -0.69, 1.52], ["F", 1.17, -0.69, -1.53], ["F", 1.53, 1.53, 0.0], ["Mg", 0.22, 0.21, -2.97], ["Mg", 0.21, 0.21, 2.97], ["Mg", -2.11, -2.12, -1.51], ["Mg", -2.11, -2.13, 1.52], ["F", 1.61, -3.04, -0.01], ["F", -3.05, 1.61, 0.0], ["F", -1.19, -1.21, -3.02], ["F", -1.2, -1.21, 3.04], ["Mg", 2.5, -2.08, 1.49], ["Mg", -2.09, 2.49, 1.51]], "-1": [["F", 1.4, 1.41, 0.0], ["F", -1.42, -1.43, 0.0], ["F", -0.94, 0.92, -1.57], ["F", -0.94, 0.93, 1.57], ["F", 0.93, -0.94, 1.57], ["F", 0.93, -0.95, -1.57], ["Mg", -0.01, -0.01, 2.98], ["Mg", -0.01, -0.01, -2.98], ["F", -1.42, 3.24, 0.0], ["Mg", 2.27, 2.27, -1.51], ["Mg", 2.27, 2.27, 1.51], ["F", 3.24, -1.44, 0.0], ["F", -3.25, 1.41, 0.0], ["F", 1.41, -3.27, 0.0], ["Mg", -2.28, -2.29, 1.5], ["Mg", -2.28, -2.29, -1.51]]}}}, "notes": {"on all the methods": ["Charges from +1 to −1 were calculated, in a supercell of 78 atoms whose images lie 9.7 Å apart. There, at one mean-value k-point, away from Γ, VASP relaxed 15 defect structures with PBEsol, and then, with r²SCAN, the best at each charge that the defect held. A relaxation stops, often at its first step in the second functional, once it is predicted to gain under 4 meV more in the first or 8 meV in the second (16 after its first step), and that gain is counted. One that runs out of steps may have up to 50 meV left. The size correction (after Kumagai and Oba) uses a static permittivity of 4.6 to 5.4 by axis. Of the structures in PBEsol, 4 began from random distortions, at a charge of −1. Where PBEsol left other forms near the best there, the lowest few were relaxed in r²SCAN too. That stage found no clearly lower state that is counted.", "At a charge of +1 at least one starting structure didn't settle, or moved atoms too far out for this cell, and is left out.", "Only the nearest neighbours are listed, so longer bonds may be left out.", "Every value leaves out spin–orbit coupling, which in r²SCAN hardly changes the host's gap.", "The host was relaxed with its symmetry kept. On a coarser k-mesh that both codes took, VASP's gap with the supercell's PAW files differs from our DFT code's in HSE06 by −0.035 eV (−0.4%), and in DD-RSH-CAM by −0.087 eV (−0.6%). The conduction-band bottom is set by our DFT code's gap, so depths below it from VASP's cells would change by as much against VASP's own.", "DD-RSH-CAM's share of exact exchange comes from the electronic permittivity in r²SCAN, and wasn't made self-consistent. Fitted to the screening in the random-phase approximation on r²SCAN's bands, its inverse range is 1.53 Å⁻¹.", "The search can still miss a lower structure. In 91 settled defects of a random sample, twelve further random starting structures at each charge that they held lowered the least energy at some Fermi level by over 0.1 eV in 11, in r²SCAN's first supercell. The median of those falls was 0.4 eV (17% of the gap), and the largest 1.9 eV. Counting unstable charges too, 27 of 424 states fell by over 0.1 eV. This record's values include no such further random structures.", "To scale any error here, 0.1 eV is 1.1% of this crystal's gap in HSE06. The tests and other runs of ours that the methods' notes cite mostly used earlier builds of the programs."], "on r²SCAN": ["Aligned by the mean electrostatic potential, HSE06's valence-band top lies 1.13 eV below r²SCAN's, and its conduction-band bottom 0.29 eV above r²SCAN's, whose gap is 8.05 eV with the supercell's settings. Unless it is said below, a deep level stays put while those edges move, so its depth changes by that edge's shift.", "With r²SCAN, VASP also relaxed the states that are stable or nearly so in a larger supercell, of 192 atoms whose images lie 13.1 Å apart, and corrected them likewise. That changed their energies by +0.03 eV at 0 with the hole trapped and +0.02 eV at −1. The results include those changes, while the structures and the relaxation that follows a capture are the first cell's. Any other charge takes the change of the nearest one that was repeated without a trapped carrier. Counting from the valence-band top, the first cell alone gave (0/−1) at 2.90 eV.", "At the level (0/−1) the hole is localised on a single F (one with 1 Li and 2 Mg neighbours). Its energy is taken from the orbital that it empties, in the distorted cell with that orbital filled, since r²SCAN would spread it out, and moves with the valence-band top from r²SCAN to HSE06. It isn't known whether the defect can turn positive, since no starting structure put a second hole into the first one's distortion.", "At a charge of −1, it has 6 F at 1.99 to 2.06 Å, where Mg had 6 F at 1.99 Å. At a charge of 0 the defect has the localised hole. 93% of its orbital is on one F. The F's 2 bonds to Mg, of 1.94 Å, lengthen by 0.31 Å, and its bond to Li, of 1.99 Å, lengthens by 0.18 Å.", "At a charge of 0 the defect can capture an electron from the conduction-band bottom, which frees 6.58 eV. The atoms then move, by 2.6 amu^½ Å in mass-weighted distance, and give 2.09 eV to phonons, so the emission peaks at 4.49 eV. Of that relaxation, 0.67 eV is the correction for the cell's size, mostly for the ions' polarisation beyond it. The motion and its forces are only those within the cell. By the forces that set off that motion, the phonons' mean energy is 52 meV, and so the Huang–Rhys factor is 40. That makes the band 0.77 eV wide at half its height in the cold, and 0.89 eV at 300 K. The two states' parabolas cross 2.4 eV up, which is the classical barrier to capture without light. Any error in HSE06's gap passes into these energies. Stiff modes rule the phonons' mean energy, so the Huang–Rhys factor is a lower bound. In our tests of an earlier version of this method in GaN, emission peaks were 0.15 to 0.9 eV too low, or 4 to 26% of its gap.", "By this method a hole also traps itself in the perfect crystal, by 1.42 eV, so no more than the rest of its depth binds it to the defect.", "F₂ is taken as no richer than at 1000 K and 1 bar, and all else is at 0 K. With the Fermi level less than 5.67 eV below the conduction-band bottom its energy is below zero, so it would form until it had pushed the Fermi level back.", "HSE06 often makes so wide a gap too narrow, by a few tenths of an eV or, in the widest, by over 2 eV, so levels may lie further from one edge or both than is given, and one just inside the true gap may be missed. The edges' error also passes into the formation energies of charged states, and of those with a shallow or localised carrier.", "The chemical potentials rest on energies at 0 K in r²SCAN, by our DFT code, of the elements, the host and any competing phases, each relaxed within its symmetry and searched for lower magnetic states in small cells. Those phases were picked from lists of known and predicted crystals by earlier calculations and learned potentials' estimates, so one may have been missed. Unmeasured cells that seem to be only the host with a little of the guest weren't counted."], "on HSE06": ["Our DFT code then relaxed the perfect cell and seven of the defect's structures in HSE06, on the same lattice. The perfect cell's atoms hardly moved. The valence-band top and the gap of 9.47 eV are HSE06's by our DFT code for the crystal's own cell, whose atoms were relaxed likewise, but on a k-mesh and with its symmetry kept. That hardly changed the gap.", "At each structure's end our DFT code searched for a lower electronic state, with the net spin free. The atoms were held in that search, so it can miss a state that is lower only once they have moved. At a charge of +1 the state that counts is that search's, with opposed moments and no net spin, and lies 0.56 eV below the state with no net spin from which the search began, which is part of its gain on relaxing.", "At a charge of +1 the defect was also relaxed from the structure and spin that it first had in DD-RSH-CAM, which gave no clearly lower state that it holds tightly. At a charge of 0 the defect was also relaxed from the structure and spin that it first had in DD-RSH-CAM, which gave no clearly lower state that it holds tightly. At a charge of +1 the defect was also relaxed from this hybrid's state at a charge of 0, with a further hole put on another F nearby, which gave no clearly lower state with that hole trapped.", "With r²SCAN, VASP also relaxed the states that are stable or nearly so in a larger supercell, of 192 atoms whose images lie 13.1 Å apart, and corrected them likewise. That changed their energies by +0.03 eV at 0 and +0.02 eV at −1. HSE06 wasn't run in that cell, and its energies at those charges are given the same changes. Any other charge takes the change of the nearest one that was repeated without a trapped carrier. Where its own hole is spread and not trapped, that state takes the change of the one without it.", "As the Fermi level rises through the gap, the defect's charge goes from 0 to −1. (0/−1) lies 0.92 eV above the valence-band top and 8.55 eV below the conduction-band bottom. No positive state was found to be stable in the gap.", "Counting from the valence-band top, the study from r²SCAN's energies, in the same gap, has (0/−1) at 2.89 eV. That study's energy at a charge of 0 isn't plain r²SCAN's, whose self-interaction tends to spread a carrier. The trapped hole's energy is taken from its orbital, as calculated in the same structure without that carrier.", "At a charge of −1, it has 6 F at 1.99 to 2.06 Å, where Mg had 6 F at 1.99 Å. At a charge of 0, with one unpaired electron and 64% of the atoms' spin on one F, it has 6 F at 1.80 to 2.10 Å, where Mg had 6 F at 1.99 Å, and lies 0.3 Å off the site.", "The defect's own relaxation in HSE06 gained 0.57 eV at +1, 0.05 eV at 0 and 0.00 eV at −1. With self-interaction taken out, the study in r²SCAN traps a hole 2.89 eV from the valence-band top, at a charge of 0. Methods can differ by half an eV or more on such a carrier, even on one structure.", "At a charge of 0 the defect can capture an electron from the conduction-band bottom, which frees 8.55 eV. The atoms then move, by 2.1 amu^½ Å in mass-weighted distance, and give 1.73 eV to phonons, so the emission peaks at 6.82 eV. Of that relaxation, 0.66 eV is the correction for the cell's size, mostly for the ions' polarisation beyond it. The motion and its forces are only those within the cell. By the forces that set off that motion, the phonons' mean energy is 54 meV, and so the Huang–Rhys factor is 32. That makes the band 0.72 eV wide at half its height in the cold, and 0.81 eV at 300 K. The two states' parabolas cross 6.7 eV up, which is the classical barrier to capture without light. Any error in HSE06's gap passes into these energies. Stiff modes rule the phonons' mean energy, so the Huang–Rhys factor is a lower bound. This hybrid's light, as it's calculated here, wasn't checked against measurement.", "HSE06 often makes so wide a gap too narrow, by a few tenths of an eV or, in the widest, by over 2 eV, so levels may lie further from one edge or both than is given, and one just inside the true gap may be missed.", "The search can miss holes that are trapped on separate anions, and the hybrid was given a further start for them only where its notes say so, on one choice of atoms. So a state with several holes may lie lower than any here, by some tenths of an eV or more, which would move or add levels on the valence band's side."], "on DD-RSH-CAM": ["Our DFT code then relaxed the perfect cell and five of the defect's structures in DD-RSH-CAM, on the same lattice. The perfect cell's atoms moved by up to 0.01 Å, which gained 0.03 eV, and the defect's structures were given the same moves beforehand. The valence-band top and the gap of 14.21 eV are DD-RSH-CAM's by our DFT code for the crystal's own cell, whose atoms were relaxed likewise, but on a k-mesh and with its symmetry kept. That widened the gap by 0.01 eV. DD-RSH-CAM's share of exact exchange falls from 100% at short range to 51% at long range, which is the inverse of the crystal's electronic permittivity, and is half way between at 0.3 Å.", "At each structure's end our DFT code searched for a lower electronic state, with the net spin free. The atoms were held in that search, so it can miss a state that is lower only once they have moved. At a charge of +1 the state that counts is that search's, with two unpaired electrons, and lies 5.30 eV below the state with no net spin from which the search began, which is part of its gain on relaxing.", "At a charge of +1 the defect was also relaxed from the structure and spin that it first had in HSE06, which gave no clearly lower state that it holds tightly.", "With r²SCAN, VASP also relaxed the states that are stable or nearly so in a larger supercell, of 192 atoms whose images lie 13.1 Å apart, and corrected them likewise. That changed their energies by +0.03 eV at 0 and +0.02 eV at −1. DD-RSH-CAM wasn't run in that cell, and its energies at those charges are given the same changes. Any other charge takes the change of the nearest one that was repeated without a trapped carrier. Where its own hole is spread and not trapped, that state takes the change of the one without it.", "As the Fermi level rises through the gap, the defect's charge goes from +1 to 0, then −1. (+1/0) lies 3.32 eV above the valence-band top and 10.89 eV below the conduction-band bottom. (0/−1) lies 4.48 eV above the valence-band top and 9.73 eV below the conduction-band bottom.", "Counting from the valence-band top, the study from r²SCAN's energies, in HSE06's gap of 9.5 eV, has (0/−1) at 2.89 eV. That puts (0/−1) 6.58 eV below HSE06's conduction-band bottom. That study's energy at a charge of 0 isn't plain r²SCAN's, whose self-interaction tends to spread a carrier. The trapped hole's energy is taken from its orbital, as calculated in the same structure without that carrier.", "At a charge of −1, it has 6 F at 2.03 to 2.08 Å, where Mg had 6 F at 1.99 Å. At a charge of 0, with one unpaired electron and 96% of the atoms' spin on one F, it has 5 F at 1.77 to 2.07 Å, where Mg had 6 F at 1.99 Å (of which 1 F is now 2.20 Å away), and lies 0.4 Å off the site. At a charge of +1, with two unpaired electrons and 96% of the atoms' spin on two F, it has 6 F at 1.95 to 1.98 Å, where Mg had 6 F at 1.99 Å.", "The defect's own relaxation in DD-RSH-CAM gained 5.65 eV at +1, 1.49 eV at 0 and 0.04 eV at −1. With self-interaction taken out, the study in r²SCAN traps a hole 2.89 eV from the valence-band top, at a charge of 0. Methods can differ by half an eV or more on such a carrier, even on one structure.", "At a charge of 0 the defect can capture an electron from the conduction-band bottom, which frees 9.73 eV. The atoms then move, by 3.0 amu^½ Å in mass-weighted distance, and give 2.58 eV to phonons, so the emission peaks at 7.15 eV. Of that relaxation, 0.72 eV is the correction for the cell's size, mostly for the ions' polarisation beyond it. The motion and its forces are only those within the cell. By the forces that set off that motion, the phonons' mean energy is 50 meV, and so the Huang–Rhys factor is 52. That makes the band 0.84 eV wide at half its height in the cold, and 0.98 eV at 300 K. The two states' parabolas cross 5.0 eV up, which is the classical barrier to capture without light. Any error in DD-RSH-CAM's gap passes into these energies. Stiff modes rule the phonons' mean energy, so the Huang–Rhys factor is a lower bound. This hybrid's light, as it's calculated here, wasn't checked against measurement.", "No starting structure put a second hole into the first one's distortion, so a state with two may lie lower than any here, which would deepen its level or add one.", "In our tests on seven alkali halides, DD-RSH-CAM's gap was within 0.45 eV of the measured one in five, and 0.8 and 1.3 eV too wide in the two fluorides. So this gap may be too wide, and levels may lie nearer one edge or both than is given.", "The search can miss holes that are trapped on separate anions, and the hybrid was given a further start for them only where its notes say so, on one choice of atoms. So a state with several holes may lie lower than any here, by some tenths of an eV or more, which would move or add levels on the valence band's side."]}, "run_times": ["HSE06 single point, with a search for lower states, in our DFT code, 2 runs (78 atoms): 143 to 225 s each on 8 vCPUs (AMD EPYC).", "HSE06 relaxation, with a search for lower states, in our DFT code, 8 runs (78 atoms): 119 to 4,142 s each on 8 vCPUs (AMD EPYC, Intel Xeon).", "HSE06 band edges of the host in our DFT code (6 atoms): 5 s on 16 vCPUs (AMD EPYC).", "HSE06 relaxation of the host's own cell in our DFT code (6 atoms): 10 s on 8 vCPUs (AMD EPYC).", "HSE06 band edges of the host in our DFT code (6 atoms): 11 s on 8 vCPUs (AMD EPYC).", "DD-RSH-CAM single point, with a search for lower states, in our DFT code, 2 runs (78 atoms): 237 to 546 s each on 8 vCPUs (AMD EPYC).", "DD-RSH-CAM relaxation, with a search for lower states, in our DFT code, 7 runs (78 atoms): 270 to 4,056 s each on 8 vCPUs (AMD EPYC).", "DD-RSH-CAM band edges of the host in our DFT code (6 atoms): 10 s on 16 vCPUs (AMD EPYC).", "DD-RSH-CAM relaxation of the host's own cell in our DFT code (6 atoms): 80 s on 8 vCPUs (Intel Xeon).", "DD-RSH-CAM band edges of the host in our DFT code (6 atoms): 14 s on 8 vCPUs (AMD EPYC).", "HSE06 single point of a reference in our DFT code, 2 runs (1 to 2 atoms): 10 to 24 s each on 8 vCPUs (AMD EPYC).", "r²SCAN single point, with a search for lower states, in our DFT code, 3 runs (78 atoms): 30 to 36 s each on 8 vCPUs (AMD EPYC).", "r²SCAN single point of a reference in our DFT code, 2 runs (1 to 2 atoms): 4 to 5 s each on 8 vCPUs (AMD EPYC, Intel Xeon)."]}